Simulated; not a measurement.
{"case": "W in place of Ti at the interface of TiSi(101) on Si(001)", "method": "The results below are calculated by density functional theory, and not measured. Each follows the name of its functional. The learned potential PET-MAD relaxed 159 starting structures. From its lowest, r²SCAN in our DFT code (PAW, 500 eV, Gaussian smearing of 0.1 eV) relaxed 13 to 0.02 eV/Å on a shifted 3×3 k-mesh, and gave the listed sites' values on 6×6. The slab has a dipole correction. Its two ends are held, at the distance that PET-MAD's relaxation or else the clean cell gave, unless r²SCAN's stress across it was over 0.3 GPa and so reset that. HSE06, also in our DFT code, ran on the whole cell at r²SCAN's structures. Its value is its difference from r²SCAN on 4×4, added to r²SCAN's. Taking that on 3×3 instead moves the energies and shifts that are given by up to 0.01 eV. For 2 of HSE06's sites our DFT code warned that a state with a gap or unpaired electrons might lie lower, which wasn't pursued. Band edges are the bulk crystal's in the same functional, placed in the cell by the potential at its atoms. For the lower density, only each region's lowest site, and any undistorted rival of a distorted one, were relaxed again by r²SCAN in a wider cell, with spin where they had it and values on 3×3. The meshes leave a change of under about 0.03 eV between the densities unresolved. A site has spin only where a moment is given. Nothing has spin–orbit coupling.", "check_against_measurements": "This method failed its check against measurements: r²SCAN missed 14 segregation and partition energies at silicides and germanides by 0.46 eV (root mean square), against 0.28 eV for guessing zero, though nearly all of those rest on one study each and about half weren't at equilibrium. Its shifts at the lowest site missed 22 measured changes in the effective barrier, mostly at unknown densities of dopant, by 0.26 eV, against 0.29 eV for guessing no change, and had the right sign for only 11 of the 15 that were 0.1 eV or more. No measurement tested the segregation energy from the semiconductor's interior, which site is lowest, the barriers themselves, or any value in HSE06 or at the lower density.", "numerical_checks": "In 24 cases at contacts, r²SCAN single points in VASP came within 0.08 eV of our DFT code's for one segregation energy each and any shift, and a finer k-mesh moved those by up to 0.04 eV. A longer search found no lower site for that energy but for a form of Se in Si that only a dense sheet can take. A slab thinner by a fifth moved four dopants' energies at one contact by up to 0.07 eV from the semiconductor's interior and 0.13 eV from the metal's.", "limits": "This is one ordered interface at 0 K, with one dopant atom in each cell. It has no steps, dislocations, vacancies, clusters or second phases, which can dominate a real sample, and nothing tests whether so much of the dopant would dissolve.", "interface": "Calculated figures here are r²SCAN's, unless another method is named. TiSi (FeB type, space group Pnma, with a = 6.51, b = 3.63 and c = 4.99 Å before straining) is laid with its (101) face on Si(001), and its [0 1 0] direction along the semiconductor's [1 −1 0]. The semiconductor has r²SCAN's own lattice, and the contact is strained to fit it, by +6.0% along that direction and −6.1% across it. This orientation was picked because it fits a small cell, and needn't be the one in which a real film grows. The Si ends in a plane of 4 Si, with 2 bonds between those atoms. The next plane has 4 Si and 2 Ti, and the one over it 4 Si and 2 Ti. The bonds from the semiconductor to the contact, up to 1.2 times the sum of the covalent radii, are 8 Si–Ti of 2.70 to 2.83 Å and 2 Si–Si of 2.55 Å. The slab has 30 Å of the semiconductor under 13 Å of the contact. The contact's far face is held on the strained crystal's sites, and is bare. Hydrogen closes every bond of the semiconductor's far face. The learned potential PET-MAD searched over where each crystal ends and how the two lie, with single atoms of Ti and Si added or removed, and r²SCAN relaxed 10 of its lowest structures. The lowest of those was taken. Short anneals with that potential then found no lower arrangement of the same atoms. The search may have missed a lower structure, and kept only abrupt ones, so any mixing or further reaction of the two crystals is left out. The structure wasn't compared with a measured one.", "definitions": "The segregation energy is that of the cell with W on the lowest site found at the interface, less that with it on the lowest found in one side's interior, both in place of Ti. It is negative where the dopant prefers the interface, which reaches from about 2.7 Å under the boundary to 4.0 Å over it. The boundary is the height at which Si, below, meets TiSi. The energies in sites count from that lowest site at the interface. Every cell is neutral and has one dopant, so in an interior too the dopants form a sheet. Its carriers can pass to the other side, 1 to 2 nm away, so that reference isn't a bulk crystal's at a set Fermi level. The shift is the doped cell's barrier for electrons less the clean cell's, from the electrostatic potential at the deep atoms of each side, so that it includes any band bending in the first 1 to 2 nm. The barrier for holes changes by as much the other way. A barrier lies between the Fermi level and a band edge of bulk Si, and is negative where the Fermi level is in that band. W was also tried in place of Si or as an interstitial, with DFT only where the potential put that near the lowest. Sites that replace different atoms are compared at the chemical potentials that the crystals Si and TiSi set.", "dopant_density_in_1e14_per_cm2": 1.69, "segregation_energy_eV": {"from the interior of TiSi": {"r2SCAN": -0.08, "HSE06": -0.13}}, "electron_barrier_shift_eV": {"r2SCAN": -0.08, "HSE06": -0.1}, "lowest_site_at_the_interface": {"relaxed_in": "r2SCAN", "place": "the second atomic layer of TiSi", "sort": "in place of Ti", "height_over_the_boundary_A": 2.1, "neighbours": "8 Si at 2.56 to 2.77 Å and 5 Ti at 3.18 to 3.23 Å", "replaces_atom": 103}, "barriers_eV": {"r2SCAN": {"clean": {"for electrons": 0.44, "for holes": 0.34}, "doped": {"for electrons": 0.36, "for holes": 0.42}}, "HSE06": {"clean": {"for electrons": 0.6, "for holes": 0.56}, "doped": {"for electrons": 0.5, "for holes": 0.66}}}, "at_a_lower_density_in_r2SCAN": {"dopant_density_in_1e14_per_cm2": 0.84, "segregation_energy_eV": {"from the interior of TiSi": -0.12}, "electron_barrier_shift_eV": -0.04, "neighbours_at_the_interface": "8 Si at 2.56 to 2.78 Å and 5 Ti at 3.18 to 3.23 Å"}, "over_all_sorts_of_site_in_r2SCAN": {"lowest_sort": {"at the interface": "in place of Ti", "inside Si": "as an interstitial", "inside TiSi": "in place of Ti"}, "segregation_energy_eV": {"from the interior of Si": -3.73, "from the interior of TiSi": -0.08}, "electron_barrier_shift_eV": -0.08}, "sites": [{"relaxed_in": "r2SCAN", "place": "the interior of Si", "sort": "as an interstitial", "height_over_the_boundary_A": -14.3, "neighbours": "10 Si at 2.43 to 2.76 Å", "counts_as_the_interface": false, "energy_eV": {"r2SCAN": 3.73}, "raises_the_upper_ends_levels_against_the_lowers_by_eV": {"r2SCAN": 0.14}}, {"relaxed_in": "r2SCAN", "place": "the first atomic layer of TiSi", "sort": "in place of Ti", "height_over_the_boundary_A": 0.7, "neighbours": "9 Si at 2.55 to 2.68 Å and 3 Ti at 3.25 to 3.32 Å", "replaces_atom": 101, "counts_as_the_interface": true, "energy_eV": {"r2SCAN": 0.38}, "electron_barrier_shift_eV": {"r2SCAN": -0.1}}, {"relaxed_in": "r2SCAN", "place": "the second atomic layer of TiSi", "sort": "in place of Ti", "height_over_the_boundary_A": 2.1, "neighbours": "8 Si at 2.56 to 2.77 Å and 5 Ti at 3.18 to 3.23 Å", "replaces_atom": 103, "counts_as_the_interface": true, "energy_eV": {"r2SCAN": 0.0, "HSE06": 0.0}, "electron_barrier_shift_eV": {"r2SCAN": -0.08, "HSE06": -0.1}}, {"relaxed_in": "r2SCAN", "place": "the third atomic layer of TiSi", "sort": "in place of Ti", "height_over_the_boundary_A": 3.2, "neighbours": "7 Si at 2.50 to 2.84 Å and 8 Ti at 3.11 to 3.31 Å", "replaces_atom": 102, "counts_as_the_interface": true, "energy_eV": {"r2SCAN": 0.3}, "electron_barrier_shift_eV": {"r2SCAN": -0.05}}, {"relaxed_in": "r2SCAN", "place": "the third atomic layer of TiSi", "sort": "in place of Ti", "height_over_the_boundary_A": 3.5, "neighbours": "7 Si at 2.50 to 2.69 Å and 8 Ti at 3.13 to 3.31 Å", "replaces_atom": 110, "counts_as_the_interface": true, "energy_eV": {"r2SCAN": 0.26}, "electron_barrier_shift_eV": {"r2SCAN": -0.07}}, {"relaxed_in": "r2SCAN", "place": "the interior of TiSi", "sort": "in place of Ti", "height_over_the_boundary_A": 7.2, "neighbours": "7 Si at 2.51 to 2.70 Å and 8 Ti at 3.15 to 3.39 Å", "replaces_atom": 129, "counts_as_the_interface": false, "energy_eV": {"r2SCAN": 0.15}}, {"relaxed_in": "r2SCAN", "place": "the interior of TiSi", "sort": "in place of Ti", "height_over_the_boundary_A": 8.5, "neighbours": "7 Si at 2.55 to 2.62 Å and 8 Ti at 3.14 to 3.35 Å", "replaces_atom": 130, "counts_as_the_interface": false, "energy_eV": {"r2SCAN": 0.08, "HSE06": 0.13}}], "change_in_an_electrons_potential_energy": {"about": "In r²SCAN, with the dopant on that lowest site: the median over the other atoms in slices of 4 Å, against the deep atoms of Si.", "height_over_the_boundary_A": [-30, -27, -22, -18, -14, -10, -6, -2, 2, 6, 10, 13], "eV": [0.0, 0.0, 0.0, 0.0, 0.0, 0.0, 0.0, 0.0, 0.0, 0.04, 0.08, 0.08]}, "structures": {"about": "Cartesian positions in Å, both relaxed in r²SCAN. The doped one has the lowest site at the interface, and began from PET-MAD's relaxed structure. Atoms count from 1.", "cell": [[7.6993, 0.0, 0.0], [0.0, 7.6993, 0.0], [0.0, 0.0, 58.937]], "boundary_z": 38.38, "held_atoms": [1, 2, 9, 10, 17, 18, 25, 26, 33, 34, 35, 36, 37, 38, 39, 40, 143, 144, 146, 147, 148, 149, 154, 155, 157, 158, 159, 160], "clean": ["Si 3.558 3.859 7.873", "Si 3.905 5.785 9.158", "Si 5.826 1.935 10.518", "Si 5.789 3.859 11.877", "Si 0.015 0.010 13.238", "Si 0.017 1.935 14.599", "Si 1.942 5.784 15.960", "Si 1.942 0.009 17.321", "Si 3.558 0.010 7.871", "Si 3.905 1.934 9.159", "Si 5.826 5.784 10.518", "Si 5.789 0.010 11.878", "Si 0.015 3.859 13.238", "Si 0.017 5.784 14.599", "Si 1.942 1.934 15.960", "Si 1.942 3.859 17.322", "Si 7.407 3.860 7.876", "Si 0.057 5.785 9.161", "Si 1.977 1.935 10.519", "Si 1.940 3.860 11.879", "Si 3.865 0.010 13.239", "Si 3.867 1.935 14.600", "Si 5.792 5.784 15.960", "Si 5.792 0.009 17.321", "Si 7.407 0.011 7.877", "Si 0.057 1.935 9.160", "Si 1.977 5.784 10.519", "Si 1.940 0.010 11.879", "Si 3.865 3.859 13.239", "Si 3.867 5.784 14.600", "Si 5.792 1.934 15.960", "Si 5.792 3.859 17.322", "H 2.086 3.859 7.664", "H 4.129 3.859 6.501", "H 2.086 0.010 7.659", "H 4.132 0.010 6.502", "H 0.270 3.860 6.501", "H 5.933 3.861 7.679", "H 5.932 0.012 7.684", "H 0.266 0.010 6.500", "Si 3.867 3.859 18.683", "Si 3.867 5.784 20.044", "Si 5.792 1.933 21.404", "Si 5.792 3.858 22.764", "Si 0.018 0.009 24.129", "Si 0.018 1.936 25.489", "Si 1.943 5.779 26.847", "Si 1.943 0.006 28.202", "Si 3.868 3.860 29.581", "Si 3.867 0.009 18.682", "Si 3.867 1.933 20.043", "Si 5.792 5.784 21.405", "Si 5.792 0.009 22.767", "Si 0.018 3.857 24.124", "Si 0.018 5.780 25.487", "Si 1.943 1.936 26.850", "Si 1.943 3.859 28.217", "Si 3.868 0.005 29.560", "Si 0.018 3.859 18.683", "Si 0.018 5.784 20.044", "Si 1.942 1.933 21.404", "Si 1.942 3.858 22.764", "Si 3.867 0.009 24.129", "Si 3.867 1.936 25.489", "Si 5.792 5.779 26.847", "Si 5.792 0.006 28.202", "Si 0.018 3.860 29.581", "Si 0.018 0.009 18.682", "Si 0.018 1.933 20.043", "Si 1.942 5.784 21.405", "Si 1.942 0.009 22.767", "Si 3.867 3.857 24.124", "Si 3.867 5.780 25.487", "Si 5.792 1.936 26.850", "Si 5.792 3.859 28.217", "Si 0.018 0.005 29.560", "Si 3.868 5.793 30.936", "Si 5.792 1.918 32.286", "Si 5.792 3.852 33.621", "Si 0.018 0.026 35.060", "Si 0.018 1.956 36.416", "Si 1.943 4.908 37.554", "Si 3.868 1.921 30.927", "Si 5.792 5.797 32.298", "Si 5.792 0.013 33.684", "Si 0.018 3.820 34.972", "Si 0.018 5.747 36.340", "Si 1.943 2.476 37.736", "Si 0.018 5.793 30.936", "Si 1.943 1.918 32.286", "Si 1.943 3.851 33.621", "Si 3.868 0.026 35.060", "Si 3.868 1.956 36.416", "Si 5.793 4.908 37.555", "Si 0.018 1.921 30.927", "Si 1.943 5.797 32.299", "Si 1.943 0.013 33.684", "Si 3.868 3.820 34.972", "Si 3.868 5.747 36.341", "Si 5.792 2.475 37.736", "Ti 0.018 6.099 39.031", "Ti 1.943 6.933 41.613", "Ti 1.943 2.291 40.561", "Si 0.018 0.567 40.462", "Si 1.943 4.845 40.227", "Si 1.943 0.226 38.945", "Si 0.018 3.559 39.370", "Ti 0.018 1.436 42.909", "Ti 1.943 5.262 44.535", "Ti 0.018 4.492 41.888", "Si 0.018 3.557 44.438", "Si 1.943 0.146 44.112", "Si 1.943 3.149 42.990", "Si 0.018 6.550 43.343", "Ti 3.868 6.099 39.031", "Ti 5.792 6.933 41.613", "Ti 5.793 2.291 40.560", "Si 3.868 0.567 40.462", "Si 5.793 4.845 40.227", "Si 5.792 0.225 38.945", "Si 3.868 3.559 39.371", "Ti 3.868 1.436 42.909", "Ti 5.793 5.262 44.535", "Ti 3.867 4.492 41.888", "Si 3.868 3.557 44.438", "Si 5.793 0.146 44.111", "Si 5.793 3.149 42.990", "Si 3.868 6.550 43.343", "Ti 1.943 2.208 45.552", "Ti 0.018 4.408 46.861", "Ti 0.018 7.451 45.845", "Si 1.943 6.110 46.969", "Si 0.018 1.820 47.286", "Ti 5.792 2.208 45.552", "Ti 3.868 4.408 46.861", "Ti 3.868 7.451 45.845", "Si 5.793 6.110 46.969", "Si 3.868 1.820 47.286", "Ti 1.943 5.149 49.510", "Ti 1.943 0.538 48.501", "Si 0.018 6.525 48.433", "Si 1.943 3.115 48.041", "Ti 0.018 7.388 50.852", "Ti 1.943 3.520 52.437", "Ti 0.018 2.761 49.760", "Si 0.018 1.816 52.369", "Si 1.943 6.098 52.033", "Si 1.943 1.393 50.919", "Si 0.018 4.810 51.255", "Ti 5.793 5.149 49.510", "Ti 5.793 0.538 48.501", "Si 3.868 6.525 48.433", "Si 5.793 3.115 48.040", "Ti 3.868 7.388 50.852", "Ti 5.793 3.520 52.437", "Ti 3.868 2.761 49.760", "Si 3.868 1.816 52.369", "Si 5.793 6.098 52.033", "Si 5.793 1.393 50.919", "Si 3.868 4.810 51.255"], "doped": ["Si 3.558 3.859 7.876", "Si 3.905 5.785 9.162", "Si 5.826 1.936 10.523", "Si 5.789 3.862 11.884", "Si 0.015 0.013 13.247", "Si 0.018 1.939 14.609", "Si 1.943 5.789 15.972", "Si 1.943 0.015 17.334", "Si 3.558 0.010 7.875", "Si 3.905 1.934 9.162", "Si 5.826 5.786 10.523", "Si 5.789 0.012 11.885", "Si 0.015 3.863 13.247", "Si 0.018 5.788 14.609", "Si 1.943 1.940 15.972", "Si 1.943 3.865 17.335", "Si 7.407 3.860 7.879", "Si 0.057 5.785 9.164", "Si 1.977 1.936 10.525", "Si 1.940 3.862 11.885", "Si 3.865 0.013 13.248", "Si 3.868 1.939 14.610", "Si 5.792 5.789 15.972", "Si 5.792 0.015 17.334", "Si 7.407 0.011 7.880", "Si 0.057 1.935 9.164", "Si 1.977 5.786 10.525", "Si 1.940 0.012 11.886", "Si 3.865 3.863 13.247", "Si 3.868 5.788 14.610", "Si 5.792 1.940 15.972", "Si 5.792 3.865 17.335", "H 2.086 3.859 7.668", "H 4.129 3.859 6.505", "H 2.086 0.010 7.663", "H 4.132 0.010 6.505", "H 0.270 3.860 6.504", "H 5.933 3.861 7.683", "H 5.932 0.012 7.688", "H 0.266 0.010 6.504", "Si 3.868 3.866 18.698", "Si 3.868 5.792 20.060", "Si 5.792 1.942 21.423", "Si 5.792 3.867 22.784", "Si 0.018 0.020 24.151", "Si 0.019 1.947 25.513", "Si 1.943 5.792 26.873", "Si 1.943 0.019 28.230", "Si 3.869 3.876 29.610", "Si 3.868 0.016 18.697", "Si 3.868 1.941 20.060", "Si 5.792 5.793 21.424", "Si 5.793 0.019 22.788", "Si 0.018 3.868 24.146", "Si 0.019 5.792 25.510", "Si 1.943 1.950 26.877", "Si 1.943 3.874 28.246", "Si 3.869 0.020 29.589", "Si 0.018 3.866 18.698", "Si 0.018 5.792 20.061", "Si 1.943 1.942 21.422", "Si 1.943 3.868 22.784", "Si 3.868 0.020 24.151", "Si 3.867 1.947 25.513", "Si 5.793 5.792 26.872", "Si 5.793 0.020 28.228", "Si 0.017 3.876 29.610", "Si 0.018 0.016 18.697", "Si 0.018 1.941 20.060", "Si 1.943 5.793 21.423", "Si 1.943 0.019 22.787", "Si 3.867 3.868 24.146", "Si 3.868 5.792 25.510", "Si 5.793 1.950 26.875", "Si 5.793 3.873 28.243", "Si 0.017 0.020 29.589", "Si 3.870 5.809 30.969", "Si 5.793 1.935 32.318", "Si 5.793 3.864 33.660", "Si 0.023 0.052 35.096", "Si 0.019 1.978 36.464", "Si 1.943 4.935 37.574", "Si 3.869 1.937 30.955", "Si 5.793 5.814 32.339", "Si 5.793 0.036 33.723", "Si 0.023 3.835 35.007", "Si 0.021 5.769 36.367", "Si 1.944 2.516 37.771", "Si 0.016 5.809 30.969", "Si 1.944 1.936 32.314", "Si 1.943 3.869 33.651", "Si 3.863 0.052 35.096", "Si 3.868 1.978 36.464", "Si 5.793 4.938 37.575", "Si 0.018 1.937 30.956", "Si 1.943 5.815 32.329", "Si 1.943 0.034 33.714", "Si 3.864 3.835 35.007", "Si 3.865 5.768 36.367", "Si 5.793 2.505 37.774", "Ti 0.036 6.118 39.058", "Ti 1.942 6.977 41.614", "W 1.943 2.318 40.533", "Si 0.028 0.596 40.465", "Si 1.943 4.863 40.245", "Si 1.943 0.231 38.957", "Si 0.009 3.578 39.377", "Ti 0.028 1.445 42.916", "Ti 1.943 5.272 44.518", "Ti 0.008 4.494 41.899", "Si 0.017 3.569 44.442", "Si 1.943 0.149 44.119", "Si 1.943 3.162 42.988", "Si 0.017 6.566 43.341", "Ti 3.850 6.118 39.058", "Ti 5.793 6.989 41.612", "Ti 5.791 2.322 40.572", "Si 3.858 0.595 40.466", "Si 5.793 4.887 40.250", "Si 5.792 0.259 38.957", "Si 3.878 3.579 39.376", "Ti 3.858 1.445 42.916", "Ti 5.793 5.272 44.517", "Ti 3.878 4.494 41.899", "Si 3.869 3.569 44.442", "Si 5.793 0.157 44.116", "Si 5.793 3.148 43.000", "Si 3.869 6.566 43.340", "Ti 1.943 2.216 45.535", "Ti 0.021 4.412 46.863", "Ti 0.016 7.453 45.844", "Si 1.943 6.113 46.959", "Si 0.019 1.824 47.284", "Ti 5.793 2.219 45.546", "Ti 3.865 4.412 46.863", "Ti 3.871 7.453 45.844", "Si 5.793 6.109 46.962", "Si 3.867 1.824 47.284", "Ti 1.943 5.150 49.507", "Ti 1.943 0.540 48.497", "Si 0.018 6.527 48.434", "Si 1.943 3.117 48.036", "Ti 0.018 7.388 50.852", "Ti 1.943 3.520 52.437", "Ti 0.018 2.759 49.758", "Si 0.018 1.816 52.369", "Si 1.943 6.098 52.034", "Si 1.943 1.393 50.920", "Si 0.018 4.810 51.255", "Ti 5.793 5.149 49.508", "Ti 5.793 0.540 48.496", "Si 3.868 6.527 48.434", "Si 5.793 3.117 48.037", "Ti 3.868 7.388 50.852", "Ti 5.793 3.520 52.437", "Ti 3.868 2.759 49.758", "Si 3.868 1.816 52.369", "Si 5.793 6.098 52.034", "Si 5.793 1.393 50.920", "Si 3.868 4.810 51.255"]}, "run_times": ["r²SCAN relaxation in our DFT code, 17 runs (160 to 320 atoms): 206 to 477 s each on 16 vCPUs (AMD EPYC, Intel Xeon).", "search of the dopant's sites with the learned potential PET-MAD (160 atoms): 759 s on 16 vCPUs (AMD EPYC).", "r²SCAN single point in our DFT code, 20 runs (2 to 320 atoms): 3 to 619 s each on 16 vCPUs (AMD EPYC).", "HSE06 single point in our DFT code, 6 runs (160 atoms): 298 to 503 s each on 32 vCPUs (AMD EPYC).", "r²SCAN band edges of a bulk crystal in our DFT code, 2 runs (2 atoms): 5 s each on 16 vCPUs (AMD EPYC).", "HSE06 band edges of a bulk crystal in our DFT code (2 atoms): 7 s on 16 vCPUs (AMD EPYC)."]}